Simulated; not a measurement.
{"film": "amorphous Ga–Zn oxide (Ga:Zn = 5:1)", "defect": "one added H", "method": "Plane-wave PAW DFT in VASP 6.6.1, with the potentials In_d, Ga_d_GW, Zn, O and H, at 450 eV, in a periodic amorphous cell of about 72 metal atoms, made self-consistent at the one k-point (¼, ¼, ¼). Each run begins with a rough one in PBEsol, which in a charged cell gives a BRMIX warning, as it starts from neutral atoms. Every run is a single point at a structure that r²SCAN relaxed in our DFT code, in a cell that a learned potential had quenched. A defect's structure is a minimum from a search about one site. It needn't be the lowest there, nor its charge the stable one. The cell has one defect for about 100 O, and a uniform background cancels any charge. Its O are matched to the perfect film's by the least movement, which also names any vacant site, and a distance from the defect is from the nearest of that site and its H. r²SCAN and LAK are meta-GGAs, and HSE06 is a screened hybrid. A quadrupole coupling, as NMR sees it, is C_Q = eQV_zz/h, where V_zz is the largest principal value in size of the electric field gradient at the nucleus, with the atoms at rest and no spin. η is that tensor's asymmetry, from 0 to 1, and near 1 the sign of C_Q means little. Q is 2.85783 for ²H, −25.58 for ¹⁷O, 772 for ¹¹⁵In, 107 for ⁷¹Ga and 122 for ⁶⁷Zn, in mb (Pyykkö, Mol. Phys. 116, 1328, 2018), the last good to 8%. The cores are frozen, so their polarisation is left out. The atoms described are any H, any hydroxyl's O, the nearest metal to any H on metal and, where electrons are trapped, the nearby metal or pair of metals whose spheres gain most s electrons in r²SCAN. Beside an H, those must also match the metals that hold the electrons in our DFT code. If that leaves no O or no metal, the most changed one is added, which is that within 4 Å whose 1s level the defect moves most, up or down. In, Ga and Zn count as bonded to O within 2.65, 2.35 and 2.5 Å, and to H within 2.45, 2.2 and 2.25, and H to O within 1.3.", "film's_making": "The film is modelled by 8 cubic, periodic and stoichiometric cells of 174 atoms, with no surface and no hydrogen of their own. A learned potential cooled each from a melt, at 10 K/ps from 1,900 to 700 K, at no pressure. r²SCAN relaxed the cells to zero pressure, though a cube keeps a shear stress of about 1 GPa, and aged them: it put a vacancy (neutral, and +2) or a proton at each O, or a hydride beside each metal atom, relaxed, undid that and relaxed again, and kept any form that was over 0.04 eV lower with no O–O or metal–metal bond. A wider search can still find lower ones. A sputtered or ALD film isn't made so, and its structure may differ.", "known_errors": "Against PySCF's r²SCAN with all electrons in 11 small molecules, the gradients at In, Ga and Zn were on average 10 to 12% too small with the usual potentials, and 2 to 4% with semicore ones, which free the next s and p shells. With either they were about 4% too small at O, and 3% too large at H. In four cells of amorphous InGaZnO₄, semicore potentials raised In's by 10%, Ga's by 9% and Zn's by 4%. No value here is corrected for that. In five defects' cells with the usual potentials, a cutoff of 600 eV or four k-points moved an element's in r²SCAN by under 1% on average. No larger cell was tried, and no second code has repeated a film.", "lab_check": "Against seven measured couplings of Zn, Ga and O in crystalline oxides and hydroxides, r²SCAN's median miss was 20%, which misses our bar of 15%, LAK's 20% and HSE06's 18%. r²SCAN's were 20 to 26% too small at three Ga, 43% at the one Zn, and up to 17% too large at three O. With semicore potentials, which we tried afterwards, its median miss was 18%. We found none at In or H, or in a film.", "series": "Quadrupole couplings: added H atoms in amorphous Ga–Zn oxide (Ga:Zn = 5:1)", "cell": {"name": "cell 7, site 72", "atoms_with_no_defect": "Ga60 Zn12 O102", "side_Å": 12.86, "film's_density_g/cm³": 5.2}, "charge": "+1", "hydrogen_is": "a hydroxyl", "atoms_within_4_Å_of_the_defect_or_described_below,_by_their_numbers_in_this_cell,_xyz_in_Å": "H 174: 0.00 0.00 0.00; O 99: -0.56 -0.29 0.78; O 150: 0.37 0.85 -1.32; Ga 49: -2.01 -1.18 -0.18; Ga 19: 0.08 0.91 2.20; Ga 39: -0.57 2.28 -0.75; Ga 53: -0.10 -0.38 -2.56; O 128: -0.27 2.52 1.08; O 159: -1.84 -0.78 -2.02; O 77: -0.70 -2.78 -0.25; O 133: 2.77 -0.71 1.23; O 102: -3.25 0.28 0.44; O 89: 0.61 -0.51 3.23; Ga 10: 1.71 -1.66 2.38; O 73: 0.77 -2.00 -2.62; O 105: 1.90 1.82 2.35; O 162: -2.35 2.70 -0.75; Ga 22: 0.18 -3.45 -1.72; Ga 42: -0.49 -3.68 1.36; O 156: -1.06 1.76 3.42; O 75: 2.46 3.14 0.01", "about_this_form": ["The film doesn't go back once this defect is undone, so its changes include a lasting rearrangement."], "nuclei": [{"nucleus": "²H of atom 174", "is": "a hydroxyl's H", "neighbours_(and_how_many_O_each_metal_has)": "nearest O at 1.005 and 1.61 Å; its O has Ga at 1.96 Å (5 O), Ga at 1.97 Å (5 O)", "C_Q_MHz": {"r²SCAN": 0.178, "LAK": 0.176, "HSE06": 0.179}, "η": {"r²SCAN": 0.19, "LAK": 0.2, "HSE06": 0.19}}, {"nucleus": "¹⁷O of atom 99", "is": "a hydroxyl's O", "neighbours_(and_how_many_O_each_metal_has)": "Ga at 1.96 Å (5 O), Ga at 1.97 Å (5 O); H at 1.005 Å", "from_the_defect_Å": 1.01, "in_the_perfect_film": "Ga at 1.89 Å (5 O), Ga at 1.92 Å (5 O), Ga at 2.04 Å (5 O)", "moved_from_there_Å": 0.67, "in_the_perfect_film_in_r²SCAN": {"C_Q_MHz": 6.21, "η": 0.46}, "C_Q_MHz": {"r²SCAN": 7.34, "LAK": 7.2, "HSE06": 7.44}, "η": {"r²SCAN": 0.14, "LAK": 0.22, "HSE06": 0.12}}, {"nucleus": "⁷¹Ga of atom 19", "is": "the most changed metal within 4 Å", "neighbours": "O at 1.83, 1.87, 1.97, 1.99 and 2.03 Å; nearest metal Ga at 2.92 Å", "from_the_defect_Å": 2.38, "in_the_perfect_film": "O at 1.84, 1.91, 1.92, 2.00 and 2.08 Å; nearest metal Ga at 2.95 Å", "moved_from_there_Å": 0.18, "in_the_perfect_film_in_r²SCAN": {"C_Q_MHz": 22.5, "η": 0.65}, "C_Q_MHz": {"r²SCAN": -19.4, "LAK": -19.6, "HSE06": -20.1}, "η": {"r²SCAN": 0.74, "LAK": 0.73, "HSE06": 0.73}}], "other_atoms_within_4_Å": {"columns": "the atom (and its neighbours), its distance from the defect in Å, C_Q in MHz in the perfect film in r²SCAN, the same here in r²SCAN, LAK and HSE06, and η here in r²SCAN", "rows": ["O 150 (Ga2, was Ga3) 1.61 4.75 -4.92 -4.59 -5.13 0.64", "Ga 49 (5 O) 2.34 -20.4 -14.0 -14.1 -14.4 0.30", "Ga 39 (4 O, was 5 O) 2.47 -17.9 -16.7 -16.7 -17.5 0.85", "Ga 53 (4 O) 2.59 30.1 23.1 22.9 23.7 0.65", "O 128 (Ga4) 2.76 -1.82 2.02 1.89 2.12 0.79", "O 159 (Ga3) 2.84 5.67 5.90 5.52 6.11 0.35", "O 77 (Ga3) 2.88 6.56 6.52 6.08 6.73 0.31", "O 133 (Ga3) 3.12 5.40 5.22 4.84 5.42 0.32", "O 102 (Ga3) 3.29 6.86 6.68 6.27 6.86 0.06", "O 89 (Ga2Zn) 3.32 4.62 5.22 4.79 5.44 0.38", "Ga 10 (4 O) 3.37 21.4 20.0 20.0 20.6 0.51", "O 73 (Ga3) 3.39 5.59 5.73 5.40 5.91 0.23", "O 105 (Ga3) 3.52 5.69 5.82 5.48 5.97 0.55", "O 162 (Ga3) 3.66 6.17 6.26 5.92 6.41 0.38", "Ga 22 (4 O) 3.86 23.7 21.5 21.7 22.3 0.19", "Ga 42 (4 O) 3.95 -9.5 -8.7 -8.6 -9.0 0.77", "O 156 (Ga3) 3.99 5.00 4.83 4.54 4.97 0.38", "O 75 (Ga3) 3.99 5.24 5.65 5.30 5.81 0.22"]}, "run_times": ["r²SCAN ground state, with core levels and field gradients, in VASP, 2 runs (174 to 175 atoms): 684 to 826 s each on 16 vCPUs (AMD EPYC).", "LAK ground state, with core levels and field gradients, in VASP (175 atoms): 573 s on 16 vCPUs (Intel Xeon).", "HSE06 ground state, with core levels and field gradients, in VASP (175 atoms): 4,323 s on 16 vCPUs (AMD EPYC)."]}